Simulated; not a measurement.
{"formula": "Y3MoO6", "space_group": "R-3", "property": "effective masses", "method": {"name": "r²SCAN+U without spin–orbit coupling or phonons, as the bare bands' conductivity masses, averaged over each edge's carriers at 300 K", "program": "The DFT code and BoltzTraP2 26.3.1"}, "notes": ["A carrier's mass is the harmonic mean over directions.", "The distance to the next band is the least at one k-point, among the states within 0.1 eV of the edge.", "The moments are held in their order, which a real crystal may have lost at 300 K. Another order, even of nearly the same energy, can halve or double a heavy mass.", "Values are capped at 50 mₑ. A heavier mass is only rough, and the interpolation's noise can make it far too light.", "These masses can depend strongly on the U, and with the same U two codes differed by a quarter in one of our tests. Real carriers in such a crystal may hop as small polarons, which are left out.", "The remaining notes are on the crystal's structure and ground state.", "The gap in r²SCAN+U may be too narrow, but a U on Mo or W can also open a gap in a crystal that is really a metal.", "r²SCAN+U can choose the wrong magnetic order, or give one to a crystal that really has none."], "caution": "Some of these results are doubtful; see the notes after them.", "structure": {"cell": {"a": 9.477, "c": 10.972}, "sites": [["Y", "18f", 0.041, 0.2664, 0.2058], ["Mo", "3a", 0, 0, 0], ["Mo", "3b", 0, 0, 0.5], ["O", "18f", 0.0265, 0.2121, 0.4039], ["O", "18f", 0.0279, 0.1859, 0.8767]], "relaxed_in": "r²SCAN+U (U = 2.7 eV on Mo)", "starting_structure": "a calculated one from the Alexandria database"}, "values": {"electron_mass_mₑ": 0.54, "electron_masses_by_direction_mₑ": {"in the ab plane": 0.56, "along c": 0.51}, "electron_density_of_states_mass_mₑ": 0.53, "effective_density_of_conduction_states_at_300_K_per_cm3": 9.6e+18, "distance_to_the_next_conduction_band_of_its_spin_eV": 0.15, "hole_mass_mₑ": "over 50", "hole_masses_by_direction_mₑ": {"in the ab plane": "over 50", "along c": "over 50"}, "hole_density_of_states_mass_mₑ": 16, "effective_density_of_valence_states_at_300_K_per_cm3": 1.6e+21, "distance_to_the_next_valence_band_of_its_spin_eV": 0.12}, "ground_state": {"method": "r²SCAN+U", "program": "dft", "energy_above_hull_meV_per_atom": 0, "magnetic_order": "antiferromagnetic"}, "notes_on_the_results": {"notes": ["Holes: 200 mₑ in the ab plane and 75 along c, with a harmonic mean of 130. Their density-of-states mass, with all bands and valleys, is 16.2 mₑ. At the edge's own wavevector, the next band of its spin lies 0.16 eV lower. Among the states within 0.1 eV of the edge, that vertical distance falls to about 0.12 eV.", "The magnetic cell is twice as large as the crystal's primitive cell. That folds the bands, so the next band can be the same one, brought from another wavevector."], "on_the_method": {"known_error": "We have no test on magnets or on bands as narrow as its holes', whose masses depend strongly on the functional and the U, and whose real carriers often hop as small polarons."}}, "run_times": {"this_property": ["r²SCAN+U single point with band energies, 7 runs (40 atoms, 4×4×4 k-mesh, spin-polarised): from 58 s (bands at 18 k-points) to 9.8 min (bands at 160 k-points) on 16 vCPUs, summing to 31 min.", "BoltzTraP2, band interpolation and Boltzmann transport (40 atoms, 20 bands, 130 irreducible k-points): 7 s on 4 vCPUs (AMD EPYC).", "Together these used 8.2 vCPU-hours."]}}